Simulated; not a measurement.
{"material": "amorphous Sb₅Se₄₈Te₄₇", "nominal_atomic_percent": {"Sb": 5.0, "Se": 48.0, "Te": 47.0}, "how_its_cells_were_made": "A learned potential (a NEP) cooled 6 melts of about 99 atoms (starting temperature 1200 K) at 0.7 K/ps, under 0.3 GPa, and another, PET-MAD, annealed them. VASP, in r²SCAN+rVV10 without spin, then relaxed each glass's atoms and volume at 0 K. The melts were cooled under a load, which was chosen to bring six trial glasses near their measured densities. So fast a quench leaves more disorder than a real glass has, and the composition may really crystallise or unmix.", "cell": "Number 6 of 6. One cell's values scatter about the glass's.", "atoms_in_the_cell": {"Sb": 6, "Se": 48, "Te": 47}, "structure": {"method": "A learned potential's quench, last relaxed in r²SCAN+rVV10 by our DFT code.", "cubic_cell_side_angstrom": 14.984, "positions_angstrom": {"Sb": [[9.28, 5.33, 10.54], [13.44, 11.83, 0.14], [8.85, 12.91, 11.37], [1.07, 13.48, 12.47], [4.02, 1.1, 9.95], [0.47, 0.71, 1.0]], "Se": [[6.13, 11.7, 1.19], [13.24, 1.36, 14.66], [14.92, 1.57, 11.86], [7.43, 11.57, 5.23], [10.09, 7.77, 12.63], [2.2, 13.16, 3.35], [13.83, 14.71, 9.42], [10.28, 5.05, 7.75], [10.45, 13.13, 2.19], [13.89, 11.99, 11.96], [14.05, 3.67, 11.1], [4.16, 4.38, 4.35], [6.84, 1.32, 13.33], [5.36, 3.51, 7.81], [1.71, 7.66, 9.46], [4.17, 1.55, 7.27], [7.58, 5.63, 3.51], [13.68, 11.56, 2.81], [14.85, 9.63, 14.82], [10.43, 6.8, 4.54], [6.55, 9.32, 12.57], [11.59, 0.01, 10.03], [10.21, 14.5, 12.94], [2.03, 14.42, 9.49], [14.55, 6.73, 9.54], [7.04, 5.94, 9.35], [11.43, 1.54, 1.18], [5.0, 4.07, 11.9], [0.28, 5.58, 14.63], [9.31, 2.69, 10.34], [4.24, 7.1, 6.25], [12.3, 12.92, 6.48], [3.45, 0.47, 12.97], [1.03, 13.25, 0.11], [5.72, 11.57, 9.77], [3.84, 0.78, 2.89], [7.68, 0.26, 6.02], [14.01, 6.09, 3.92], [7.86, 4.93, 12.83], [10.68, 12.81, 9.54], [5.88, 7.94, 1.24], [10.08, 5.35, 0.54], [7.28, 14.69, 10.08], [3.56, 7.28, 13.93], [11.6, 9.87, 0.13], [13.15, 10.05, 8.81], [4.44, 9.7, 9.35], [4.09, 10.15, 4.13]], "Te": [[11.46, 3.91, 2.16], [8.34, 6.73, 7.24], [9.47, 11.12, 0.77], [9.76, 8.82, 2.97], [10.17, 0.29, 5.5], [3.53, 5.35, 8.4], [8.15, 8.41, 14.29], [1.05, 10.78, 3.48], [4.78, 13.68, 0.23], [0.81, 3.65, 2.64], [1.68, 2.26, 13.7], [10.21, 3.33, 5.65], [2.81, 11.22, 12.39], [10.39, 12.34, 4.73], [7.62, 4.8, 1.1], [1.24, 6.91, 5.04], [13.67, 2.56, 4.2], [0.9, 3.12, 7.73], [2.79, 3.64, 10.71], [14.05, 11.08, 6.67], [4.97, 12.46, 4.52], [3.61, 5.16, 2.03], [12.07, 4.3, 12.56], [11.19, 8.55, 8.03], [1.46, 6.7, 12.54], [9.03, 2.59, 12.87], [12.64, 7.86, 5.28], [14.94, 9.59, 12.24], [2.07, 10.65, 8.11], [5.76, 8.89, 7.13], [2.18, 7.62, 2.52], [9.18, 9.89, 9.48], [4.34, 9.88, 1.38], [10.8, 10.04, 11.71], [2.61, 2.19, 4.45], [13.6, 14.83, 3.49], [7.17, 13.49, 7.83], [5.07, 12.86, 12.56], [3.16, 13.1, 7.53], [5.37, 6.89, 12.09], [12.98, 6.49, 14.05], [13.89, 1.18, 7.24], [14.33, 5.43, 7.36], [8.14, 14.34, 14.49], [7.26, 9.26, 3.99], [0.79, 14.26, 5.25], [7.59, 3.53, 4.96]]}}, "density": {"method": "The volume that VASP's r²SCAN+rVV10 gave after the learned potential's quench.", "known_error": "It was about 4% under the measured density in 32 chalcogenide glasses and films.", "g_per_cm3": 5.19}, "thermal_conductivity": {"method": "Calculated by the harmonic theory of Allen and Feldman, in r²SCAN+rVV10 without spin, by our plane-wave PAW DFT code. That relaxed the cell's atoms again at its volume, to 0.003 eV/Å, and found its force constants by perturbation theory, at 300 eV and Γ. They were interpolated to 4×4×4 wavevectors. The long-ranged forces of the Born charges are left out in this cell, and the levels there are smeared by 0.05 eV. A mode's diffusivity sums its couplings to the others by the heat flux, and we gave that sum's delta function a Gaussian's standard deviation of 0.29 meV, which is four spacings of the lower half of the modes. The modes have Bose–Einstein statistics, and the structure is frozen at every temperature. Anharmonicity, the long free paths of sound waves, any electrons' heat and a film's interfaces are left out.", "known_error": "It usually reads low, and it failed its check on changes. For about 35 chalcogenide glasses and films at room temperature, it gave a median of about 0.75 of the measured value, and 0.6 to 1.15 for eight in ten. Most bulk selenides read about 0.7, as did Ge₂Sb₂Te₅, the best-measured film, while one laboratory's films and two Te-rich glasses mostly read high. It followed the changes among bulk Ge–Ga–Se glasses, but among like tellurides it did worse than assuming none. Other temperatures are unchecked, and many such glasses soften or crystallise below 600 K.", "cautions": ["Some of these results are doubtful; see the notes after them."], "at_300_k_w_per_m_k": 0.15, "along_x_y_and_z_at_300_k_w_per_m_k": [0.145, 0.151, 0.155], "by_temperature_w_per_m_k": {"100 K": 0.141, "150 K": 0.147, "200 K": 0.149, "250 K": 0.15, "300 K": 0.15, "400 K": 0.151, "500 K": 0.151, "600 K": 0.151}, "notes_on_the_results": {"cautions": ["In this cell, some interpolated modes away from Γ are imaginary, and are left out.", "In this cell, halving or doubling the Gaussian changes the value at 100 K by 11%.", "Its response to a field was very uneven, or off by over 10% by the program's estimate, so it was run again without the field."]}}, "run_times": ["r²SCAN+rVV10 relaxation, perturbation theory with a field and Allen–Feldman sums in our DFT code (101 atoms): 3,907 s on 16 vCPUs (AMD EPYC).", "r²SCAN+rVV10 relaxation, perturbation theory and Allen–Feldman sums in our DFT code (101 atoms): 3,340 s on 16 vCPUs (AMD EPYC)."]}